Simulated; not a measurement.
{"formula": "K3AgCo2Br8", "space_group": "P-3m1", "property": "band gap", "method": {"name": "HSE06, without phonons or spin–orbit coupling", "program": "dft", "known_error": "In our tests on 44 magnetic insulators of 3d metals, HSE06 missed the measured gap, mostly an edge of absorption, by 0.7 eV on average, and was usually too wide."}, "notes": ["Whether the gap is direct is judged in the zone of the magnetic cell, which is twice as large as the crystal's primitive cell and folds its bands.", "Excitations within a partly filled d shell can absorb light far below this gap.", "The remaining notes are on the crystal's structure and ground state.", "r²SCAN+U+rVV10 can choose the wrong magnetic order, or give one to a crystal that really has none."], "values": {"band_gap_eV": 3.46, "gap_type": "indirect, but nearly direct", "least_direct_gap_eV": 3.49, "sizes_of_the_largest_moments_within_atomic_spheres_μB": {"Co": 2.58}}, "structure": {"cell": {"a": 7.504, "c": 9.203}, "sites": [["K", "1a", 0, 0, 0], ["K", "2d", "1/3", "2/3", 0.3983], ["Ag", "1b", 0, 0, 0.5], ["Co", "2d", "1/3", "2/3", 0.8054], ["Br", "2d", "1/3", "2/3", 0.0607], ["Br", "6i", 0.1648, 0.8352, 0.6949]], "relaxed_in": "r²SCAN+U+rVV10 (U = 2.3 eV on Co)", "starting_structure": "a calculated one from the Alexandria database"}, "ground_state": {"method": "r²SCAN+U+rVV10", "program": "dft", "energy_above_hull_meV_per_atom": 62, "band_gap_eV": 2.51, "magnetic_order": "antiferromagnetic"}, "run_times": {"this_property": ["HSE06 single point with band energies (28 atoms, 12 k-points, bands at 5 k-points, spin-polarised): 2.7 min on 32 vCPUs (Intel Xeon)."]}}